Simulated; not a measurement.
{"title": "Hf dissolved in C49 TiSi₂", "series": ["Guests in C49 TiSi₂, on the Si site", "Guests in C49 TiSi₂, on the Ti site", "Hf in silicides, on a metal's site", "Hf in silicides, on a non-metal's site"], "method": "Plane-wave PAW DFT in our DFT code, in a neutral periodic cell of the ideal crystal, of fixed size, at 0 K, with no zero-point energy or spin–orbit coupling. The learned potential PET-OMat-S 1.0 proposed starting structures, and gives none of the values. r²SCAN relaxed them with quicker settings: a 2×2×2 k-mesh, a smearing of 0.2 eV, coarser grids, larger cores for a host's late metals, and plane waves that fade out around 390 eV. r²SCAN's energies are single points at those structures, on a 5×5×5 mesh (interpolated from a coarser one) with that cutoff at 390 eV and a search for lower electronic and magnetic states, and are extrapolated from a smearing of 0.1 eV to none. PBEsol, RPBE and optB86b-vdW gave single points on the coarse mesh, with spin only where r²SCAN has moments and with those structures stretched to each one's own lattice, and take r²SCAN's correction for the mesh.", "definitions": "A solution energy is that of putting one guest atom in the crystal, and is positive where that costs energy. The guest comes from hexagonal close-packed Hf. A removed host atom goes to a reservoir at either of two limits. Each is where the host meets that pure element (hexagonal close-packed Ti; diamond-cubic Si) or, if that comes first, where the other element's vacancies cost nothing. Each method has its own limits, which are named as in r²SCAN. These are outer bounds, which ignore antisites, the host's other compounds and any that the guest would form. A relaxation volume is by how much the defect would swell the crystal at a fixed shape (which the bulk modulus also assumes), from the cell's pressure. The strain energy is roughly what that swelling would take off the solution energy, and hasn't been taken off. A route's highest saddle includes the making of any vacancy, and so is its activation energy in equilibrium, along its easiest direction. Routes and sites that aren't listed aren't compared, and may be lower.", "known_errors": "These solution energies haven't been checked against measurements. In compounds, activation energies were on average 51% off the measured ones, and 9 of 10 were too high. That misses our mark for the values. In tests, a final mesh 1.6 times as dense moved 9 solution energies by 0.03 eV on average (0.9% of their size, and 0.06 eV at most). Cells of twice the size moved 15 solution energies by 0.05 eV on average (1.4% of their size, and 0.19 eV at most). VASP in our DFT code's place moved 9 solution energies by 0.01 eV on average (0.3% of their size, and 0.03 eV at most).", "doubts": ["Some of these results are doubtful; see the notes after them."], "host": {"name": "C49 TiSi₂", "structure": "ZrSi₂ type (C49)", "space_group": "Cmcm (63)", "r²SCAN lattice constants, Å": [3.527, 13.514, 3.565], "r²SCAN bulk modulus, GPa": 139, "supercell": "120 sites, at least 13.2 Å from their images", "formation energy, eV per atom": {"r²SCAN": -0.55, "PBEsol": -0.67, "RPBE": -0.52, "optB86b-vdW": -0.57}, "r²SCAN mean Bader charges, e": {"Ti": 1.25, "Si": -0.62}, "r²SCAN chemical potentials, in eV from the pure elements'": {"Ti-rich (where Si vacancies cost nothing)": {"Ti": -0.25, "Si": -0.71}, "Si-rich": {"Ti": -1.66, "Si": 0.0}}}, "sites": {"on the Ti site": {"solution energy, eV": {"against pure Ti": {"r²SCAN": 0.19, "PBEsol": 0.24, "RPBE": 0.2, "optB86b-vdW": 0.2}, "Ti-rich (where Si vacancies cost nothing)": {"r²SCAN": -0.06, "PBEsol": 0.24, "RPBE": 0.01, "optB86b-vdW": 0.2}, "Si-rich": {"r²SCAN": -1.47, "PBEsol": -1.78, "RPBE": -1.37, "optB86b-vdW": -1.5}}, "agreement": "r²SCAN, PBEsol, RPBE and optB86b-vdW put its value against pure Ti from 0.19 to 0.24 eV, a spread of 26% of r²SCAN's value.", "in r²SCAN": {"guest's nearest atoms' distances, Å": {"Si": [2.63, 2.63, 2.63, 2.63, 2.72, 2.72, 2.72, 2.72, 2.84, 2.84], "Ti": [3.31, 3.31]}, "guest's Bader charge, e": 1.35, "guest's Bader volume, Å³": 12.8, "guest's moment, μB": 0.0, "relaxation volume, Å³": 6.1, "those distances in the perfect crystal, Å": {"Si": [2.58, 2.58, 2.58, 2.58, 2.66, 2.66, 2.66, 2.66, 2.81, 2.81], "Ti": [3.31, 3.31]}, "guest's distance from the site, Å": 0.02, "largest move of a host atom, Å": 0.06, "strain energy of the fixed cell, eV": 0.01, "atoms around the guest (x y z from it, Å)": "Si -1.81 0.62 1.81; Si 1.81 0.62 1.81; Si 1.81 0.63 -1.81; Si -1.81 0.63 -1.81; Si -1.79 -2.05 0.00; Si 1.79 -2.05 0.00; Si 0.00 -2.04 -1.80; Si 0.00 -2.04 1.80; Si -1.79 2.20 0.00; Si 1.79 2.20 0.00; Ti 0.00 2.78 1.79; Ti 0.00 2.78 -1.79"}}, "on the Si site": {"solution energy, eV": {"against pure Si": {"r²SCAN": 0.96, "PBEsol": 1.18, "RPBE": 0.97, "optB86b-vdW": 0.97}, "Ti-rich (where Si vacancies cost nothing)": {"r²SCAN": 0.26, "PBEsol": 0.17, "RPBE": 0.29, "optB86b-vdW": 0.12}, "Si-rich": {"r²SCAN": 0.96, "PBEsol": 1.18, "RPBE": 0.97, "optB86b-vdW": 0.97}}, "agreement": "r²SCAN, PBEsol, RPBE and optB86b-vdW put its value against pure Si from 0.96 to 1.18 eV, a spread of 23% of r²SCAN's value.", "in r²SCAN": {"guest's nearest atoms' distances, Å": {"Si": [2.67, 2.67, 2.69, 2.69, 2.72, 2.72], "Ti": [2.71, 2.71, 2.71, 2.71, 3.26, 3.26]}, "guest's Bader charge, e": 0.91, "guest's Bader volume, Å³": 14.4, "guest's moment, μB": 0.0, "relaxation volume, Å³": 13.2, "those distances in the perfect crystal, Å": {"Si": [2.38, 2.38], "Ti": [2.58, 2.58, 2.58, 2.58, 2.81, 2.81]}, "guest's distance from the site, Å": 0.59, "largest move of a host atom, Å": 0.21, "strain energy of the fixed cell, eV": 0.04, "atoms around the guest (x y z from it, Å)": "Si 0.00 2.01 -1.75; Si 0.00 2.01 1.75; Si 1.84 -1.96 0.00; Si -1.84 -1.96 0.00; Ti 1.86 0.01 -1.97; Ti -1.86 0.01 1.97; Ti -1.86 0.01 -1.97; Ti 1.86 0.01 1.97; Si 0.00 -1.97 -1.88; Si 0.00 -1.97 1.88; Ti 1.76 2.75 0.00; Ti -1.76 2.75 0.00", "each Wyckoff site's energy over the lowest, with the quicker settings, eV": [["4c", 0.0], ["4c", 0.9]]}}}, "compared": {"Ti-rich (where Si vacancies cost nothing)": {"lowest of these sites": {"r²SCAN": "Ti site", "PBEsol": "Si site", "RPBE": "Ti site", "optB86b-vdW": "Si site"}, "each route's highest saddle over the guest on its lowest site, eV": {"by Ti vacancies": {"r²SCAN": 8.3, "PBEsol": 8.69, "RPBE": 7.5, "optB86b-vdW": 8.17}}}, "Si-rich": {"lowest of these sites": {"r²SCAN": "Ti site", "PBEsol": "Ti site", "RPBE": "Ti site", "optB86b-vdW": "Ti site"}, "each route's highest saddle over the guest on its lowest site, eV": {"by Ti vacancies": {"r²SCAN": 6.88, "PBEsol": 6.61, "RPBE": 6.12, "optB86b-vdW": 6.4}}}}, "notes_on_the_results": {"doubts": ["The route by Ti vacancies has doubts, which its own record lists."]}, "run_times": ["r²SCAN relaxation of the perfect supercell, in our DFT code (120 atoms): 64 s on 16 vCPUs (AMD EPYC).", "r²SCAN single points at the full cutoff, on the fine mesh with a search for lower electronic states, and on the coarse mesh, in our DFT code, 3 runs (120 atoms): 28 to 29 s each on one H100.", "single points in PBEsol, RPBE, optB86b-vdW, in our DFT code, 3 runs (120 atoms): 11 to 18 s each on one H100.", "relaxations of a reference crystal or molecule in each functional, in our DFT code, 8 runs (2 to 8 atoms): 5 to 69 s each on 8 vCPUs (AMD EPYC).", "a search for single sites' forms with the learned potential PET-OMat-S 1.0, which only proposes structures, 2 runs (120 atoms): 64 to 97 s each on 4 vCPUs (AMD EPYC, Intel Xeon).", "r²SCAN relaxations of one site, in our DFT code, 2 runs (120 atoms): 92 to 134 s each on 8 vCPUs (AMD EPYC 9755, Intel Xeon Platinum 8488C)."]}